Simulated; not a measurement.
{"formula": "CuMg2IrO6", "space_group": "P1", "property": "refractive index and optical absorption", "method": {"name": "r²SCAN by independent particles, moved to HSE06's gap, without excitons, local fields, phonons or spin–orbit coupling", "program": "dft", "known_error": "In our test on PbTe, whose gap spin–orbit coupling nearly closes, this method falsely made it a solar cell of 28% efficiency."}, "notes": ["Spin–orbit coupling, which is left out, may change the gap and this spectrum.", "The onsets share the error of HSE06's gap. In our tests on 44 magnetic insulators of 3d metals, HSE06 missed the measured gap, mostly an edge of absorption, by 0.7 eV on average, and was usually too wide.", "The remaining notes are on the crystal's structure and ground state.", "The ground state's two gaps alone don't show whether spin–orbit coupling has inverted the bands.", "With spin–orbit coupling a gap in r²SCAN is usually too narrow, unless the bands are inverted, so it needn't be nearer the real one than the gap without.", "The magnetic orders were compared without spin–orbit coupling, which is strong on Ir, and can change which is lowest.", "r²SCAN can choose the wrong magnetic order, or give one to a crystal that really has none."], "caution": "Some of these results are doubtful; see the notes after them.", "values": {"refractive_index_at_long_wavelengths": 3.2, "electronic_permittivity": 10.3, "refractive_index_at_589_nm": 3.64, "refractive_index_at_589_nm_by_polarisation": {"nearly perpendicular to the ac plane": 3.08, "at 12° from a": 3.6, "at 12° from c": 4.25}, "birefringence_at_long_wavelengths": 0.657, "birefringence_at_589_nm": 1.17, "abbe_number": null, "onset_of_direct_absorption_at_1_per_μm_eV": 1.69, "onset_above_band_gap_eV": 0.15, "onset_of_direct_absorption_at_10_per_μm_eV": 1.75, "direct_absorption_at_589_nm_per_μm": 62, "efficiency_of_an_ideal_solar_cell_0.5_μm_thick_by_direct_absorption_percent": 25.8}, "structure": {"cell": {"a": 5.017, "b": 5.126, "c": 5.34, "alpha": 62.77, "beta": 89.77, "gamma": 61.2}, "sites": [["Cu", "1a", 0, 0, 0], ["Mg", "1a", 0.2105, 0.5738, 0.6245], ["Mg", "1a", 0.7255, 0.5607, 0.1397], ["Ir", "1a", 0.5142, 0.9728, 0.5299], ["O", "1a", 0.1367, 0.0785, 0.3122], ["O", "1a", 0.3001, 0.0855, 0.8087], ["O", "1a", 0.4283, 0.4325, 0.3337], ["O", "1a", 0.6041, 0.507, 0.7991], ["O", "1a", 0.7914, 0.8103, 0.312], ["O", "1a", 0.9023, 0.7992, 0.8108]], "relaxed_in": "r²SCAN", "starting_structure": "a calculated one from the Alexandria database"}, "ground_state": {"method": "r²SCAN", "program": "dft", "energy_above_hull_meV_per_atom": 46, "magnetic_order": "antiferromagnetic", "kind_of_order_is_decided_in_this_method": false}, "notes_on_the_results": {"notes": ["Spin–orbit coupling takes much of r²SCAN's gap, so this spectrum, which lacks it, may be far from the real one.", "Every transition is moved up by 1.20 eV, which makes the least direct gap 1.69 eV, as in HSE06. The band gap in HSE06 is 1.54 eV, and without phonons nothing is absorbed between the two.", "The transition across r²SCAN's least direct gap is weak: its Kane energy 2|p|²/m is 0.08 eV, as a mean over polarisations. No transition at that point up to 3.0 eV higher has a mean Kane energy of 1 eV. But absorption is strong just above that gap, so the transition across the least direct gap doesn't describe the edge.", "The polarisations' onsets lie close together: their spread, from where one reaches 1 per μm to where all do, is 0.01 eV.", "Up to 9 eV, the mean ε₂, smoothed by 0.1 eV, has peaks of 19 at 2.0 eV and 4.0 at 7.7 eV.", "Light of 589 nm lies above the direct gap, so the index there is the real part of a complex one, which we haven't tested and which can change fast with the wavelength. The mean index doesn't rise from 656 nm to 486, where it is 4.54 and 2.91, so it has no Abbe number.", "The mean indices, the absorption, its onsets and the efficiency are from n and k averaged over the three principal polarisations, whose permittivities are the eigenvalues of the complex tensor. The electronic permittivity is the mean of those eigenvalues in the static limit, and so needn't be the mean index squared. At 589 nm the three polarisations have indices of 3.10, 3.64 and 4.18, and coefficients 4πk/λ of 130, 25 and 32 per μm. The principal polarisations aren't all linear here, so their indices differ from those of linear ones, which give the birefringence. Where the polarisations differ much, a real film or powder can be far from their mean, depending on its grains' size and orientation. Strong transitions at lower photon energies push at least one polarisation's ε₁ near or below zero there. Local fields and those transitions' lifetimes would move and weaken that resonance, so the values at this wavelength are only rough.", "Sunlight (AM1.5G) offers 27.6 mA/cm² above the band gap of 1.54 eV, of which a film 500 nm thick on a mirror, with no reflection at its front, absorbs 22.6 by direct transitions. With only the radiative loss of a perfect absorber with that gap, a film's efficiency would be 25.8%. That is as uncertain as the absorption near the edge.", "The shift exceeds the gap that it corrects, so the strength of the absorption near the edge is uncertain. Where that absorption is strong, the index is uncertain too, even at long wavelengths. In a magnet one shift for all transitions is crude, and those within an ion's own shell, which colour many such crystals, are missing. If p, d or f levels of Ir form a band edge, spin–orbit coupling mixes them, which can brighten a weak or forbidden transition, though not one that parity forbids.", "HSE06 can hold up moments and open a false gap in a compound of a 4d or 5d metal that is really a metal, as many ruthenates and molybdates are.", "The remaining notes are on the crystal's structure and ground state.", "The crystal's relaxation began in space group R3 with 10 atoms in the primitive cell, and didn't keep that symmetry.", "The magnetic order is undecided, since the states that were compared may fill their orbitals differently.", "Against the structure on which the magnetic orders were first compared, the lowest one's relaxation strains the crystal by up to 3.5% and shifts atoms by up to 0.11 Å.", "Without a U, the gap in r²SCAN of a compound with moments on an open d shell can be several times too narrow."]}, "run_times": {"this_property": ["HSE06 single point with band energies (20 atoms, 32 k-points, bands at 2 k-points, spin-polarised): 73 s on 16 vCPUs (AMD EPYC).", "r²SCAN single point with independent-particle optics (20 atoms, 192 k-points, 48-point k-mesh for the optics, 152 bands, k·p interpolation between the k-points, spin-polarised): 66 s on 16 vCPUs (AMD EPYC).", "r²SCAN single point with independent-particle optics (20 atoms, 192 k-points, 1 k-point for the optics, 33 empty bands, spin-polarised): 2.2 min on 16 vCPUs (AMD EPYC).", "Together these used 73 vCPU-minutes."]}}